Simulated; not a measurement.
{"formula": "Ta3SBr7", "space_group": "Cm", "property": "Bader charges", "method": {"name": "r²SCAN+rVV10, with Bader's analysis of the density", "program": "our DFT code", "known_error": "In our tests on over 100 crystals, our DFT code's and VASP's mean charges of an element differed by 0.01 e in the median, and by about 0.3 e at most, in perchlorates, where our DFT code's match a calculation with all the electrons."}, "notes": ["Sites are numbered by element in the order of the structure's list, and are given only where an element's atoms differ by 0.05 e or more.", "A Bader charge is not an oxidation state: in a salt it's usually smaller, and in an alloy it also counts how the atoms share the space.", "Our own script averages the atoms' charges, and gives any maximum of the density on a bond between two like atoms of a non-metal or metalloid to those atoms.", "The values leave out spin–orbit coupling."], "caution": "The crystal's structure or ground state is in some doubt; see the notes after the results.", "structure": {"cell": {"a": 12.271, "b": 7.081, "c": 8.775, "beta": 133.88}, "sites": [["Ta", "2a", 0, 0, 0], ["Ta", "4b", 0.2015, 0.2007, 0.0014], ["S", "2a", -0.0016, 0, 0.7253], ["Br", "2a", 0.4367, 0, 0.2709], ["Br", "2a", 0.5209, 0, 0.7766], ["Br", "2a", 0.91, 0, 0.2203], ["Br", "4b", 0.1819, 0.2534, 0.2686], ["Br", "4b", 0.2736, 0.2463, 0.7758]], "relaxed_in": "r²SCAN+rVV10", "starting_structure": "a calculated one from the Materials Project"}, "values": {"mean_charges_e": {"Ta": 1.59, "S": -0.92, "Br": -0.55}, "charges_of_unlike_sites_e": {"Br1": -0.5, "Br2": -0.58, "Br3": -0.61, "Br4": -0.5, "Br5": -0.58}, "mean_basin_volumes_Å3": {"Ta": 14.0, "S": 25.2, "Br": 29.7}}, "ground_state": {"method": "r²SCAN+rVV10", "program": "our DFT code", "energy_above_hull_meV_per_atom": 0, "magnetic_order": "none"}, "notes_on_the_results": {"notes": ["The remaining notes are on the crystal's structure and ground state.", "At its size, the gap in r²SCAN+rVV10 is typically 20 to 40% too narrow, by our tests, and can be under half the real one."]}, "run_times": {"this_property": ["Our DFT code, r²SCAN+rVV10 single point with Bader charges (11 atoms, 162 k-points): 17 s on 16 vCPUs (AMD EPYC)."]}}